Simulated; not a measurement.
{"formula": "RuBr4", "space_group": "P2/m", "property": "refractive index and optical absorption", "method": {"name": "r²SCAN+rVV10 by independent particles, moved to HSE06's gap, without excitons, local fields, phonons or spin–orbit coupling", "program": "dft", "known_error": "We have no test on magnets, and in our tests on 54 other crystals with direct gaps over 1.2 eV, it missed the refractive index measured below the gap by 3% on average."}, "notes": ["In a magnet one shift for all transitions is crude, and those within an ion's own shell, which colour many such crystals, are missing. Its magnetic order, with its orbitals, has less symmetry than the given structure, and so adds to any difference between polarisations. Domains, or warmth, would average that part out. Local fields would lower the index and the absorption most for light polarised perpendicular to its chains.", "The onsets share the error of HSE06's gap. In our one test on a magnet of a 4d or 5d metal HSE06's gap was about 2 eV wider than the measured one, and in 44 magnetic insulators of 3d metals it missed by 0.7 eV on average.", "The remaining notes are on the crystal's structure and ground state.", "Without a U, the gap in r²SCAN+rVV10 of a compound with moments on an open d shell can be several times too narrow.", "r²SCAN+rVV10 can choose the wrong magnetic order, or give one to a crystal that really has none."], "caution": "The crystal's structure or ground state is in some doubt; see the notes after the results.", "structure": {"cell": {"a": 5.875, "b": 3.715, "c": 6.222, "beta": 92.31}, "sites": [["Ru", "1a", 0, 0, 0], ["Br", "2m", 0.262, 0, 0.3092], ["Br", "2n", 0.2226, 0.5, 0.8332]], "relaxed_in": "r²SCAN+rVV10", "starting_structure": "a calculated one from the Alexandria database"}, "values": {"refractive_index_at_long_wavelengths": 2.89, "electronic_permittivity": 8.34, "refractive_index_at_589_nm": 2.74, "refractive_index_at_589_nm_by_polarisation": {"at 44° from c": 3.21, "along b": 2.51, "at 42° from a": 2.61}, "birefringence_at_long_wavelengths": 0.627, "birefringence_at_589_nm": 0.703, "abbe_number": null, "onset_of_direct_absorption_at_1_per_μm_eV": 1.56, "onset_above_band_gap_eV": 0.04, "onset_of_direct_absorption_at_10_per_μm_eV": 1.67, "direct_absorption_at_589_nm_per_μm": 40, "efficiency_of_an_ideal_solar_cell_0.5_μm_thick_by_direct_absorption_percent": 30.2}, "ground_state": {"method": "r²SCAN+rVV10", "program": "dft", "energy_above_hull_meV_per_atom": 0, "magnetic_order": "antiferromagnetic"}, "notes_on_the_results": {"notes": ["Every transition is moved up by 0.75 eV, which makes the least direct gap 1.56 eV, as in HSE06. The band gap in HSE06 is 1.52 eV, and without phonons nothing is absorbed between the two.", "The transition across r²SCAN+rVV10's least direct gap is weak: its Kane energy 2|p|²/m is 0.06 eV, as a mean over polarisations. No transition at that point up to 3.0 eV higher has a mean Kane energy of 1 eV.", "The polarisations' onsets lie close together: their spread, from where one reaches 1 per μm to where all do, is 0.04 eV.", "Up to 9 eV, the mean ε₂, smoothed by 0.1 eV, has peaks of 12 at 2.0 eV, 6.7 at 3.7 eV and 5.7 at 4.9 eV.", "Light of 589 nm lies above the direct gap, so the index there is the real part of a complex one, which we haven't tested and which can change fast with the wavelength. The mean index doesn't rise from 656 nm to 486, where it is 3.79 and 2.27, so it has no Abbe number.", "Sunlight (AM1.5G) offers 28.3 mA/cm² above the band gap of 1.52 eV, of which a film 500 nm thick on a mirror, with no reflection at its front, absorbs 26.8. With only the radiative loss of a perfect absorber with that gap, a film's efficiency would be 30.2%.", "The remaining notes are on the crystal's structure and ground state.", "In its magnetic order, a distortion shifts atoms by up to 0.01 Å, which is averaged out in the structure that is given.", "The ground state leaves out spin–orbit coupling, which is strong on Ru, and can change or remove the moments, and with them the order and any gap."]}, "run_times": {"this_property": ["HSE06 single point with band energies (20 atoms, 16 k-points, bands at 5 k-points, spin-polarised): 2.1 min on 16 vCPUs (Intel Xeon).", "r²SCAN+rVV10 single point with independent-particle optics (20 atoms, 80 k-points, 205 bands, k·p interpolation between the k-points, spin-polarised): 62 s on 16 vCPUs (AMD EPYC).", "r²SCAN+rVV10 single point with independent-particle optics (20 atoms, 80 k-points, 1 k-point for the optics, 51 empty bands, spin-polarised): 70 s on 16 vCPUs (Intel Xeon).", "Together these used 68 vCPU-minutes."]}}